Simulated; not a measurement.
{"formula": "CaTaRh2", "space_group": "P4/mmm", "property": "electric field gradients and quadrupole couplings", "method": {"name": "r²SCAN", "program": "dft", "known_error": "In our tests on 74 crystals, 83 quadrupole couplings of various elements lay typically 10% from the measured ones, and within 25% four times in five, though small ones can be far off."}, "notes": ["The gradients are for atoms at rest. Vzz is the tensor's principal value of largest size. A coupling is the size of eQVzz/h, for the isotope's tabulated quadrupole moment Q (Stone, IAEA, INDC(NDS)-0833, 2021).", "Spin–orbit coupling is left out, which can move the gradients at and beside Ta. In our tests it moved some heavy elements' by next to nothing, and Bi's in Bi₂Se₃ by over half."], "caution": "Some of these results are doubtful; see the notes after them.", "values": {"sites": {"Ca": {"Vzz_1e21_V_per_m2": -3.94, "asymmetry": 0.0, "Vzz_axis": "along c", "isotope": "43Ca", "quadrupole_coupling_size_MHz": 3.88, "highest_NQR_line_MHz": 0.832}, "Ta": {"Vzz_1e21_V_per_m2": 3.14, "asymmetry": 0.0, "isotope": "181Ta", "quadrupole_coupling_size_MHz": 241, "highest_NQR_line_MHz": 51.6}, "Rh": {"Vzz_1e21_V_per_m2": -5.44, "asymmetry": 0.0}}}, "structure": {"cell": {"a": 3.157, "c": 7.345}, "sites": [["Ca", "1a", 0, 0, 0], ["Ta", "1b", 0, 0, 0.5], ["Rh", "2h", 0.5, 0.5, 0.3012]], "relaxed_in": "r²SCAN", "starting_structure": "a calculated one from the Alexandria database"}, "ground_state": {"method": "r²SCAN", "program": "dft", "energy_above_hull_meV_per_atom": 0, "magnetic_order": "none"}, "notes_on_the_results": {"notes": ["At Ta and Rh, a coarser mesh of k-points may change the gradient by up to a quarter, or by 0.04 × 10²¹ V/m² where it is small."]}, "run_times": {"this_property": ["r²SCAN single point with electric field gradients (4 atoms, 13,520 k-points): 13 s on 16 vCPUs (AMD EPYC).", "r²SCAN single point with electric field gradients (4 atoms, 5,184 k-points): 20 s on 4 vCPUs (AMD EPYC).", "Together these used 4.8 vCPU-minutes."]}}